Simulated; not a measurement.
{"formula": "TaVO5", "space_group": "P2_1/c", "property": "point defect", "of": {"defect": "interstitial O"}, "method": {"name": "r²SCAN supercell at one k-point, searched from several starting structures in PBEsol, corrected for its size, and set against HSE06's band edges", "program": "VASP 6.6.1, with our DFT code for the band edges and the permittivity, and pydefect 0.10.1 for the correction", "known_error": "This sort of defect wasn't checked systematically, but donors' levels deeper than 0.1 eV were 0.4 eV from measured ones on average, and anion vacancies' 0.6 eV; formation energies were 0.5 eV off for Schottky and Frenkel pairs, nearly all in halides, and a like calculation of neutral oxygen vacancies was 0.8 eV off."}, "notes": ["Charges from +2 to −2 were calculated, in a supercell of 112 atoms whose images lie 11.1 Å apart. There, at one mean-value k-point, away from Γ, VASP relaxed 16 defect structures with PBEsol, and then, with r²SCAN, the best at each charge that the defect held. A relaxation stops, often at its first step in the second functional, once it is predicted to gain under 4 meV more in the first or 8 meV in the second, and that gain is counted. One that runs out of steps may have up to 50 meV left. The size correction (after Kumagai and Oba) uses a static permittivity of 25 to 44 by axis.", "The remaining notes are on the crystal's structure and ground state.", "In our tests on thirteen oxides of pentavalent V, the gap in r²SCAN was from 13% narrower than the measured one to 30% wider, and more often wider."], "caution": "Some of these results are doubtful; see the notes after them.", "values": {"host_band_gap_eV": 3.6, "stable_charges": [2, 1, 0, -2], "transition_levels": [{"charges": "+2/+1", "above_valence_band_eV": 0.61, "below_conduction_band_eV": 2.99}, {"charges": "+1/0", "above_valence_band_eV": 1.56, "below_conduction_band_eV": 2.04}, {"charges": "0/-2", "above_valence_band_eV": 2.08, "below_conduction_band_eV": 1.52}], "formation_energy_with_fermi_level_at_valence_band_top_eV": {"+2": 0.34, "+1": 0.95, "0": 2.51, "-1": 5.26, "-2": 6.67}, "formation_energy_with_fermi_level_in_mid_gap_eV": 2.51, "growth_for_these_energies": {"favours_the_defect": "most", "chemical_potentials_from_elements_at_0_K_eV": {"O": -1.1}, "in_equilibrium_with": ["O₂ gas at 1000 K and 1 bar"]}, "opposite_growth": {"chemical_potentials_from_elements_at_0_K_eV": {"O": -2.13}, "in_equilibrium_with": ["solid Ta₉VO₂₅ from the Materials Project", "solid V₆O₁₁ from the Materials Project"], "adds_to_formation_energy_eV": 1.03}, "unpaired_electrons": {"+2": 0, "+1": 1, "0": 0, "-2": 0}, "capture_of_a_carrier": {"charge_before": 1, "captures": "electron", "zero_phonon_line_eV": 2.04, "relaxation_energy_eV": 1.36, "mean_phonon_energy_meV": 64, "huang_rhys_factor": null, "classical_barrier_to_nonradiative_capture_eV": 0.08, "emission_peak_if_radiative_eV": null, "emission_width_at_300_K_eV": null}}, "structure": {"cell": {"a": 13.778, "b": 5.53, "c": 13.901, "beta": 120.34}, "sites": [["Ta", "4e", 0.0587, 0.2472, 0.3578], ["Ta", "4e", 0.4413, 0.7486, 0.7991], ["V", "4e", 0.1544, 0.7406, 0.562], ["V", "4e", 0.3457, 0.2424, 0.9076], ["O", "4e", 0.0054, 0.5197, 0.2604], ["O", "4e", 0.0768, 0.7452, 0.1268], ["O", "4e", 0.1194, 0.5251, 0.9724], ["O", "4e", 0.128, 0.0237, 0.9925], ["O", "4e", 0.2045, 0.248, 0.3654], ["O", "4e", 0.2953, 0.7425, 0.1611], ["O", "4e", 0.3749, 0.522, 0.3669], ["O", "4e", 0.378, 0.0234, 0.3509], ["O", "4e", 0.423, 0.2371, 0.5499], ["O", "4e", 0.4971, 0.0192, 0.757]], "relaxed_in": "r²SCAN", "starting_structure": "a calculated one from the Materials Project"}, "ground_state": {"method": "r²SCAN", "program": "our DFT code", "energy_above_hull_meV_per_atom": 0, "magnetic_order": "none"}, "notes_on_the_results": {"notes": ["Aligned by the mean electrostatic potential, HSE06's valence-band top lies 0.67 eV below r²SCAN's, and its conduction-band bottom 0.35 eV above r²SCAN's, whose gap is 2.58 eV with the supercell's settings. These values leave out spin–orbit coupling, which hardly changes the ground state's gap. Unless it is said below, a deep level stays put while those edges move, so its depth changes by that edge's shift.", "The level (0/−2) takes more than one electron at once (negative U), and there the charge −1 lies 0.66 eV higher.", "At a charge of −2, it has 1 V at 1.62 Å, and one V atom has moved 0.7 Å towards it. At a charge of 0, it has 1 O at 1.52 Å, and one O atom has moved 0.7 Å away from it. At a charge of +1, with one unpaired electron and 92% of the atoms' spin on two O, it has 1 O at 1.36 Å. At a charge of +2, it has 2 O at 1.44 to 1.49 Å.", "From its element at 0 K, whatever else that would form, it costs 1.10 eV less.", "At a charge of +1 the defect can capture an electron from the conduction-band bottom, which frees 2.04 eV. The atoms then move, by 9.1 amu^½ Å in mass-weighted distance, and give 1.36 eV to phonons, so the emission peaks at 0.68 eV. Of that relaxation, 0.29 eV is the correction for the cell's size, mostly for the ions' polarisation beyond it. The motion and its forces are only those within the cell. By the forces that set off that motion, the phonons' mean energy is 64 meV, and so the Huang–Rhys factor is 21. That makes the band 0.70 eV wide at half its height in the cold, and 0.76 eV at 300 K. The two states' parabolas cross 0.08 eV up, which is the classical barrier to capture without light. Any error in HSE06's gap passes into these energies. Stiff modes rule the phonons' mean energy, and far softer ones the atoms' motion, so that Huang–Rhys factor can't be trusted. By these energies so much of what the capture frees goes to phonons that it would hardly give light, so its peak and width are only for information. The electron is taken from its band's edge, though by this method it first traps itself in this crystal, by 0.20 eV, which would lower the zero-phonon line by as much. In our tests in GaN, this method's emission peaks were 0.15 to 0.9 eV too low.", "O₂ is taken as no richer than at 1000 K and 1 bar, and all else is at 0 K. With the Fermi level less than 0.27 eV below the conduction-band bottom its energy is below zero, so it would form until it had pushed the Fermi level back.", "The level (+2/+1) lies inside r²SCAN's own valence band, and would leave the gap if it moved with that edge to HSE06's. By this method, the last hole at a charge of +2 is bound hardly more deeply, if at all, than one that traps itself in the perfect crystal, which gains 0.56 eV with its self-interaction avoided. So it may belong or pass to the host, and that charge may not be stable. Each charge's spin was chosen at a k-point that splits degenerate levels, and in PBEsol unless another came close there, so a higher one may be the true one. Only its likeliest places were calculated, so a lower one may have been missed. Only the nearest neighbours are listed, so longer bonds may be left out. In such a compound of Ta and V, HSE06's gap may be too wide as well as too narrow, and the levels' depths err with it. The edges' error also passes into the formation energies of charged states, and of those with a shallow or localised carrier."]}, "run_times": {"this_property": ["Our DFT code, HSE06 single point (56 atoms, 8 k-points): 3.6 min on 32 vCPUs (AMD EPYC).", "Our DFT code, r²SCAN single point with band energies (56 atoms, 30 k-points, bands at 4 k-points): 22 s on 16 vCPUs (AMD EPYC).", "Our DFT code, r²SCAN DFPT Γ-point phonons, permittivity and Born charges with their ground state (56 atoms, 16 k-points, further k-points of its own for the field's response): 8.1 min on 16 vCPUs (AMD EPYC).", "pydefect, finite-size charge corrections, 25 runs: 2 to 6 s each on 4 vCPUs, summing to 63 s.", "Its runs, timed or not, include those on the perfect crystal, and any on an element, but not those behind its hull of competing phases."]}}